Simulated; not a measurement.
{"formula": "AgInAl4Se8", "space_group": "C2", "property": "band gap", "method": {"name": "HSE06, without phonons or spin–orbit coupling, but for the values that name the coupling", "program": "dft", "known_error": "In our tests on 80 compounds of Cu or Ag, HSE06 missed the measured gap by 0.35 eV on average, and was usually too narrow."}, "values": {"band_gap_eV": 1.77, "gap_type": "direct", "valence_top_at": "Γ", "conduction_bottom_at": "Γ", "least_direct_gap_eV": 1.77, "band_gap_with_spin_orbit_eV": 1.73}, "structure": {"cell": {"a": 8.102, "b": 10.757, "c": 8.107, "beta": 90.42}, "sites": [["Ag", "2a", 0, 0, 0], ["In", "2b", 0, 0.5121, 0.5], ["Al", "2a", 0, 0.5201, 0], ["Al", "2b", 0, 0.9911, 0.5], ["Al", "4c", 0.2419, 0.7567, 0.243], ["Se", "4c", -0.0013, 0.3735, 0.7663], ["Se", "4c", 0.0105, 0.863, 0.734], ["Se", "4c", 0.227, 0.1411, 0.4978], ["Se", "4c", 0.2393, 0.6441, 0.9938]], "relaxed_in": "r²SCAN+rVV10", "starting_structure": "a calculated one from the Materials Project"}, "ground_state": {"method": "r²SCAN+rVV10", "program": "dft", "energy_above_hull_meV_per_atom": 1, "band_gap_eV": 1.22, "magnetic_order": "none"}, "notes_on_the_results": {"notes": ["The gap with spin–orbit coupling is HSE06's, less the 0.04 eV that the coupling takes from the gap in r²SCAN on this structure."]}, "run_times": {"this_property": ["HSE06 single point with band energies (14 atoms, 48 k-points, bands at 4 k-points): 70 s on 16 vCPUs (AMD EPYC).", "r²SCAN single point (14 atoms, 30 k-points): 16 s on 4 vCPUs (AMD EPYC).", "r²SCAN single point (14 atoms, 128 k-points): 17 s on 16 vCPUs (AMD EPYC).", "r²SCAN single point with band energies (14 atoms, 30 k-points, bands at 72 k-points): 20 s on 16 vCPUs (AMD EPYC).", "r²SCAN single point with band energies (14 atoms, 30 k-points, bands at 5 k-points): 18 s on 4 vCPUs (AMD EPYC).", "r²SCAN+SOC single point with band energies (14 atoms, 30 k-points, with a search for the band edges over many further k-points): 1.7 min on 16 vCPUs (AMD EPYC).", "Together these used 57 vCPU-minutes.", "Of these, the runs added for a study of the band edges with spin–orbit coupling (methods run: r²SCAN, r²SCAN+SOC) used 39 vCPU-minutes.", "A calculation may also rest on runs that weren't added for it."]}}